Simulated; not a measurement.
{"formula": "Sr(NO2)2·H2O", "space_group": "P2_1", "property": "effective masses", "method": {"name": "r²SCAN without spin–orbit coupling or phonons, as the bare bands' conductivity masses, averaged over each edge's carriers at 300 K", "program": "The DFT code and BoltzTraP2 26.3.1"}, "notes": ["A carrier's mass is the harmonic mean over directions.", "The distance to the next band is the least at one k-point, among the states within 0.1 eV of the edge.", "A density-of-states mass gives the effective density of states at 300 K, and can lie under the conductivity mass where a band isn't parabolic.", "Values are capped at 50 mₑ. A heavier mass is only rough, and the interpolation's noise can make it far too light.", "Coordinates of k are in the reciprocal axes of the conventional cell.", "The remaining notes are on the crystal's structure and ground state.", "The gap in r²SCAN is typically 20 to 30% too narrow, by our tests."], "caution": "Some of these results are doubtful; see the notes after them.", "structure": {"cell": {"a": 4.488, "b": 8.905, "c": 12.54, "beta": 99.05}, "sites": [["Sr", "2a", 0.0706, 0, 0.4301], ["Sr", "2a", 0.1216, 0.7769, 0.0786], ["N", "2a", -0.0054, 0.6831, 0.8099], ["N", "2a", 0.422, 0.3786, 0.7653], ["N", "2a", 0.4719, 0.0145, 0.0027], ["N", "2a", 0.4735, 0.7614, 0.4828], ["H", "2a", 0.0896, 0.5695, 0.2823], ["H", "2a", 0.151, 0.8845, 0.672], ["H", "2a", 0.1525, 0.4698, 0.1905], ["H", "2a", 0.3999, 0.0093, 0.6843], ["O", "2a", 0.0017, 0.7113, 0.7122], ["O", "2a", 0.0293, 0.7962, 0.8705], ["O", "2a", 0.1455, 0.3467, 0.7573], ["O", "2a", 0.205, 0.9815, 0.6427], ["O", "2a", 0.2251, 0.5622, 0.2286], ["O", "2a", 0.246, 0.2766, 0.5094], ["O", "2a", 0.2526, 0.4932, 0.9955], ["O", "2a", 0.3797, 0.1393, 0.9633], ["O", "2a", 0.3914, 0.6323, 0.5054], ["O", "2a", 0.4873, 0.4603, 0.6919]], "relaxed_in": "r²SCAN", "starting_structure": "a calculated one from the Materials Project"}, "values": {"electron_mass_mₑ": 18, "electron_masses_by_direction_mₑ": {"along a": 11, "along b": 14, "normal to the ab plane": "over 50"}, "electron_density_of_states_mass_mₑ": 12, "effective_density_of_conduction_states_at_300_K_per_cm3": 9.9e+20, "conduction_bottom_at": "zone-boundary point k = (0.5, 0, −0.5)", "distance_to_the_next_conduction_band_eV": 0.0, "hole_mass_mₑ": "over 50", "hole_masses_by_direction_mₑ": {"at 3° from c": 33, "along b": "over 50", "at 3° from the normal to the bc plane": "over 50"}, "hole_density_of_states_mass_mₑ": 21, "effective_density_of_valence_states_at_300_K_per_cm3": 2.3e+21, "valence_top_at": "zone-boundary point k = (0.5, 0, 0)", "distance_to_the_next_valence_band_eV": 0.0}, "ground_state": {"method": "r²SCAN", "program": "dft", "energy_above_hull_meV_per_atom": 103, "magnetic_order": "none"}, "notes_on_the_results": {"notes": ["The conduction band comes within 0.02 eV of its bottom at the zone-boundary point k = (0.5, 0, 0) too.", "Electrons, whose edge lies at the zone-boundary point k = (0.5, 0, −0.5): 11.4 mₑ along a, 14.0 along b and 210 normal to the ab plane, with a harmonic mean of 18.4. Their band comes within 0.02 eV of that edge at the zone-boundary point k = (0.5, 0, 0), where the gap counts as direct. Their density-of-states mass, with all bands and valleys, is 11.6 mₑ. At the edge's own wavevector, the next band lies 0.07 eV higher. Among the states within 0.1 eV of the edge, that vertical distance falls to zero.", "Holes, whose edge lies at the zone-boundary point k = (0.5, 0, 0): 33.1 mₑ at 3° from c, 60 along b and 150 at 3° from the normal to the bc plane, with a harmonic mean of 56. Their density-of-states mass, with all bands and valleys, is 20.6 mₑ. At the edge's own wavevector, the next band lies 0.05 eV lower. Among the states within 0.1 eV of the edge, that vertical distance falls to zero.", "The interpolation failed our checks on a uniform k-mesh of 120 points, so these masses are from one of 320, with any finer points near the band edges."], "on_the_method": {"known_error": "We have no test on bands as narrow as its electrons' and holes', whose masses depend strongly on the functional, and whose real carriers often hop as small polarons."}}, "run_times": {"this_property": ["r²SCAN single point with band energies, 9 runs (40 atoms, 20 k-points): from 22 s (bands at 40 k-points) to 2.8 min (bands at 320 k-points) on 16 vCPUs (AMD EPYC), summing to 14 min.", "r²SCAN single point with band energies, 2 runs (40 atoms, 20 k-points, bands at 1 k-point): 35 to 53 s each on 4 vCPUs (AMD EPYC).", "BoltzTraP2, band interpolation and Boltzmann transport, 2 runs (40 atoms, 10 bands): 3 s (96 irreducible k-points) and 10 s (419 irreducible k-points) on 4 vCPUs (AMD EPYC).", "Together these used 3.8 vCPU-hours."]}}